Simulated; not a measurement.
{"formula": "Cs4(O2)6Br", "space_group": "Im-3", "property": "band gap", "method": {"name": "HSE06, without phonons or spin–orbit coupling", "program": "dft", "known_error": "We have no test on such magnets, and in our tests on 44 magnetic insulators of 3d metals HSE06 missed the measured gap by 0.7 eV on average."}, "notes": ["The remaining notes are on the crystal's structure and ground state.", "r²SCAN can choose the wrong magnetic order, or give one to a crystal that really has none."], "caution": "The crystal's structure or ground state is in some doubt; see the notes after the results.", "values": {"band_gap_eV": 1.31, "gap_type": "direct", "valence_top_at": "H", "conduction_bottom_at": "H", "least_direct_gap_eV": 1.31, "sizes_of_the_largest_moments_within_atomic_spheres_μB": {"O": 0.16}}, "structure": {"cell": {"a": 9.184}, "sites": [["Cs", "8c", 0.25, 0.25, 0.25], ["Br", "2a", 0, 0, 0], ["O", "24g", 0, 0.1111, 0.4313]], "relaxed_in": "r²SCAN", "starting_structure": "a calculated one from the Alexandria database"}, "ground_state": {"method": "r²SCAN", "program": "dft", "energy_above_hull_meV_per_atom": 45, "band_gap_eV": 0.61, "magnetic_order": "ferromagnetic", "kind_of_order_is_decided_in_this_method": false}, "notes_on_the_results": {"notes": ["Both edges belong to the minority spin.", "The remaining notes are on the crystal's structure and ground state.", "The magnetic order is undecided, since the lowest states are too close to rank with confidence."]}, "run_times": {"this_property": ["HSE06 single point with band energies (17 atoms, 3×3×3 k-mesh, bands at 3 k-points, spin-polarised): 33 s on 16 vCPUs (Intel Xeon)."]}}